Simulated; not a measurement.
{"formula": "Rb3PbCe2S6", "space_group": "C2/m", "property": "band gap", "method": {"name": "HSE06, without phonons or spin–orbit coupling", "program": "dft", "known_error": "We have no test on such magnets, and in our tests on 44 magnetic insulators of 3d metals HSE06 missed the measured gap by 0.7 eV on average."}, "notes": ["Whether the gap is direct is judged in the zone of the magnetic cell, which is twice as large as the crystal's primitive cell and folds its bands.", "Spin–orbit coupling, which is left out, may narrow or close this gap.", "In our tests on 186 insulators with lead, it took 0.3 eV off the gap in the median, and up to 1.4.", "HSE06 with spin–orbit coupling isn't set up here for magnets.", "The remaining notes are on the crystal's structure and ground state.", "r²SCAN leaves the 4f electron of trivalent Ce at the Fermi level, which can make an insulator a metal. A partly filled 4f shell has several states in r²SCAN, and a calculation can end in one that is up to 0.1 eV per atom above the lowest.", "r²SCAN+rVV10 can give a metal moments that are too large, or that the real one lacks, and can choose the wrong order."], "caution": "Some of these results are doubtful; see the notes after them.", "values": {"band_gap_eV": 0.27, "gap_type": "direct", "least_direct_gap_eV": 0.27, "band_gap_with_spin_orbit_eV": null, "sizes_of_the_largest_moments_within_atomic_spheres_μB": {"Ce": 0.65}}, "structure": {"cell": {"a": 7.307, "b": 12.638, "c": 7.937, "beta": 107.8}, "sites": [["Rb", "2a", 0, 0, 0], ["Rb", "4g", 0, 0.3409, 0], ["Pb", "2d", 0, 0.5, 0.5], ["Ce", "4h", 0, 0.1673, 0.5], ["S", "4i", 0.2133, 0, 0.6971], ["S", "8j", 0.2433, 0.3236, 0.7002]], "relaxed_in": "r²SCAN+rVV10", "starting_structure": "a calculated one from the Alexandria database"}, "ground_state": {"method": "r²SCAN+rVV10", "program": "dft", "energy_above_hull_meV_per_atom": 0, "band_gap_eV": 0.0, "band_gap_with_spin_orbit_eV": 0.0, "magnetic_order": "antiferromagnetic", "kind_of_order_is_decided_in_this_method": false}, "notes_on_the_results": {"notes": ["HSE06's state is the lower of two that were found with the d or f orbitals filled differently, by 12 meV per atom.", "The remaining notes are on the crystal's structure and ground state.", "The magnetic order is undecided, since the states that were compared may fill their orbitals differently.", "The ground state's Fermi level lies less than 0.1 eV above a gap of about 0.9 eV, with 2 electrons between them for every 24 atoms, and less than 0.1 eV below a gap of about 0.6 eV, with 2 holes between them for every 24 atoms."]}, "run_times": {"this_property": ["HSE06 single point with band energies, 3 runs (24 atoms, 18 k-points, spin-polarised): from 57 min (bands at 7 k-points) to 69 min (bands at 8 k-points) on 32 vCPUs (Intel Xeon), summing to 3.1 h.", "PBEsol+U single point, 2 runs (24 atoms, 4 k-points, spin-polarised): 32 s to 4.6 min each on 4 vCPUs (Intel Xeon).", "PBEsol+U search for the lowest filling of the orbitals (24 atoms, 4 k-points, spin-polarised, light settings): 2.8 min on 4 vCPUs (Intel Xeon).", "Together these used 100 vCPU-hours."]}}